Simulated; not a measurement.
{"formula": "In5Sn", "space_group": "C2/m", "property": "orbital make-up of the electronic states", "method": {"name": "r²SCAN, with Löwdin's projections of the states", "program": "our DFT code", "known_error": "In our tests on 61 crystals, our DFT code and VASP agreed within 0.05 eV on a centre and 1 point on a share nine times in ten, but another choice of orbitals often changes a share by 10 to 60% of itself, and typically moves a centre by 0.1 eV, or by 0.3 for an early metal's d and 0.7 for a metal's p."}, "notes": ["Our DFT code projects the states on free atoms' orbitals, made orthogonal by Löwdin's method, and our own script averages over energy, so counts and shares are approximate.", "A shell's centre is the mean energy of the middle 80% of its filled states, over all its element's atoms, and its marks are the means around their 10% and 90% points. Its count includes its share of the bonds, so a formally empty shell has one too.", "Energies are from the Fermi level, and states are counted down to −17 eV. A shell may have gaps between its marks, so its centre is a mean and needn't be a level. Weight in a distant band can pull a mark far out, and the centre too.", "Densities of states are of both spins, and are converged to about 5%, except beside narrow peaks and in dips. Those at the Fermi level are averaged over about 0.1 eV, so beside a steep edge they take in its tail.", "The rest of the states lies in shells that aren't named, such as most elements' outer s, or in no orbital, as between the atoms.", "These states are calculated without spin–orbit coupling, which would split In 5p and Sn 5p.", "The remaining notes are on the crystal's structure and ground state.", "r²SCAN puts grey tin, the reference for Sn, about 0.1 eV per atom too far below white tin, the metal (against the real difference in Mehl et al., arXiv:2010.07168). So a metal's formation energy can be about 0.1 eV too high for each Sn atom, as our fit to measured intermetallics also finds, with a wide scatter. That changes its energy above the hull only where elemental Sn is a competing phase."], "caution": "The crystal's structure or ground state is in some doubt; see the notes after the results.", "structure": {"cell": {"a": 9.496, "b": 5.611, "c": 6.13, "beta": 97.95}, "sites": [["In", "2a", 0, 0, 0], ["In", "4i", 0.333, 0, 1.0014], ["In", "4i", 0.3344, 0, 0.5021], ["Sn", "2c", 0, 0, 0.5]], "relaxed_in": "r²SCAN", "starting_structure": "a calculated one from the Alexandria database"}, "values": {"filled_shells": {"In 5s": {"electrons_per_atom": 1.3, "centre_eV": -4.82, "lower_mark_eV": -8.4, "upper_mark_eV": -1.3}, "In 5p": {"electrons_per_atom": 1.8, "centre_eV": -3.37, "lower_mark_eV": -8.0, "upper_mark_eV": -0.5}, "Sn 5s": {"electrons_per_atom": 1.5, "centre_eV": -6.68, "lower_mark_eV": -9.4, "upper_mark_eV": -2.0}, "Sn 5p": {"electrons_per_atom": 2.4, "centre_eV": -2.85, "lower_mark_eV": -6.9, "upper_mark_eV": -0.5}}, "states_at_the_fermi_level_per_eV_per_atom": 0.44, "mean_states_per_eV_per_atom_in_ranges_from_the_fermi_level": {"−1.5 to 0 eV": 0.48, "−0.3 to 0 eV": 0.48, "0 to 0.3 eV": 0.46, "0 to 1.5 eV": 0.46}, "shares_at_the_fermi_level_percent": {"In 5p": 63, "Sn 5p": 16, "In 5s": 16, "Sn 5s": 2, "the rest": 2}, "states_at_the_fermi_level_per_eV_per_atom_of_its_element": {"In 5s": 0.085, "In 5p": 0.34, "Sn 5s": 0.064, "Sn 5p": 0.43}}, "ground_state": {"method": "r²SCAN", "program": "our DFT code", "energy_above_hull_meV_per_atom": 39, "magnetic_order": "none"}, "notes_on_the_results": {"notes": ["Within 1.5 eV of the Fermi level the density of states, per eV and atom and averaged over about 0.1 eV, is highest (0.53) at −0.45 eV. Within 1.5 eV of the Fermi level it is lowest (0.43) at +0.45 eV.", "The remaining notes are on the crystal's structure and ground state.", "The crystal's relaxation moved far from the starting structure."]}, "run_times": {"this_property": ["Our DFT code, r²SCAN single point with density of states (6 atoms, 384 k-points, 2,156-point k-mesh for the density of states): 34 s on 16 vCPUs (Intel Xeon)."]}}